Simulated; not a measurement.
{"material": "Fe₂CuGe₂ on 6H-SiC(0001)", "family": "contacts to silicon carbide", "design": {"semiconductor": "6H-SiC", "face": "(0001)", "contact": "Fe2CuGe2"}, "name": "Fe₂CuGe₂ on 6H-SiC(0001)", "semiconductor": "6H-SiC", "semiconductor_face": "(0001)", "contact": "Fe2CuGe2", "contact_structure": "relaxed from COD 1540756", "contact_space_group": "Pmma", "spin": "parallel moments", "terminating_element": null, "segregated_element": null, "method": "Periodic cells of alternating semiconductor and contact, each with two interfaces and its own orientation of the contact, which takes the strain. The learned potential PET-MAD chose each cell's endings and arrangement. Our DFT code then relaxed all but the semiconductor's middle in r²SCAN (PAW, 480 eV). A barrier joins r²SCAN's Fermi level to the bulk's HSE06 band edges through the electrostatic potential in that middle, with spin–orbit coupling in the valence edge. It is the named face's, and the interface energy is the mean of that face's and the opposite one's. The interface energy is against the bulk semiconductor and the strained contact, whose strain energy is the learned potential's, at the chemical potentials given, which are in the middle of any range that is left free, and against the pure element for any added atoms. That with no reservoir has each cell at the potentials that favour it least, of those that the two crystals allow. A relaxation has settled once its forces are under 0.12 eV/Å and the next step promises under 0.03 eV, or once they are under 0.35 eV/Å and two steps have gained under 0.03 eV.", "check_against_measurements": {"summary": "This method failed its comparison with measurements on such contacts. Against 8 published barriers of cleanly laid or reacted contacts on bare 6H-SiC, it was 0.39 eV off (root mean square), and 0.18 eV too high on average. Seven more, on oxygen-covered 3C-SiC, were 0.71 eV too low. Over all 15, the difference between two contacts was 0.51 eV off, which is worse than the 0.41 eV of predicting none, and had the right sign in only 12 of 23 pairs that differ by 0.2 eV or more. Most compounds, and interface energies, are unchecked. The calculated gaps are 0.11 to 0.14 eV under the measured ones in Hara's thesis (Kyoto University). So these values are this method's, and aren't known to be a real contact's.", "properties": {}}, "notes": ["with one cell, the barrier is that of the arrangement found, and another search could give a different one", "on this polar face the barrier is rough, as the potential's slope in the semiconductor's middle is followed in a straight line to the face", "every interface is clean and at 0 K; the search lets the outer 3 to 4 Å of each crystal mix, which for a reactive metal can take up most or all of the contact, as that may be only 11 Å thick", "the search is short and can miss the lowest arrangement, and the barriers have no image lowering or band bending", "the k-mesh is shifted to leave out the zone's centre, so states at a band's very edge aren't sampled; a negative barrier means that the Fermi level lies in the band, and its size is rough", "VASP supplied the band edges' small steps from the k-mesh to the true extrema, and the spin–orbit shift", "the learned potential has no spin; in r²SCAN the moments were set parallel and no other order was tried, though the real crystal may be antiferromagnetic or nonmagnetic", "the search could add or remove outer atoms, so the element that meets the contact needn't be the one that usually ends this face"], "caution": "Some of these results are doubtful; see the notes after them.", "electron_barrier_eV": 0.67, "hole_barrier_eV": 2.24, "hse06_band_gap_eV": 2.91, "interface_energy_J_per_m2": 1.91, "interface_energy_with_no_reservoir_J_per_m2": 2.28, "values_are": "means over the cells", "cells_without_a_result": 1, "barrier_standard_error_eV": 0.27, "barrier_standard_error_is": "from the 0.27 eV by which such a contact's cells usually scatter", "chemical_potentials_against_the_elements_eV": {"Si": -0.36, "C": -0.36, "Fe": 0.02, "Cu": 0.02, "Ge": 0.02}, "cells": [{"contact_face": "(001)", "contact_strains_percent": [6.9, 1.3], "area_angstrom2": 65.6, "formula": "C72Cu13Fe30Ge24Si80", "electron_barrier_eV": 0.67, "hole_barrier_eV": 2.24, "interface_energy_J_per_m2": 1.91, "rough_electron_barrier_at_the_opposite_face_eV": 1.13, "k_mesh": [6, 2, 1], "largest_force_eV_per_angstrom": 0.358, "relaxation_settled": false, "thickest_mixed_layer_angstrom": 0.0, "contact_atoms": 67, "contact_atoms_over_3.6_angstrom_from_the_semiconductors": 47, "structure_from_the_learned_potential": {"lattice_angstrom": [[0.0, 5.329, 0.0], [-12.307, 0.0, 0.0], [-4.454, 0.115, 38.248]], "species": ["Cu", "Cu", "Cu", "Cu", "Cu", "Cu", "Fe", "Fe", "Fe", "Ge", "Ge", "Ge", "Ge", "Ge", "Ge", "Fe", "Fe", "Fe", "Fe", "Fe", "Fe", "Fe", "Si", "Si", "Si", "Si", "Si", "Si", "Si", "Si", "C", "C", "C", "C", "C", "C", "C", "C", "Si", "Si", "Si", "Si", "Si", "Si", "Si", "Si", "C", "C", "C", "C", "C", "C", "C", "C", "Si", "Si", "Si", "Si", "Si", "Si", "Si", "Si", "C", "C", "C", "C", "C", "C", "C", "C", "Si", "Si", "Si", "Si", "Si", "Si", "Si", "Si", "C", "C", "C", "C", "C", "C", "C", "C", "Si", "Si", "Si", "Si", "Si", "Si", "Si", "Si", "C", "C", "C", "C", "C", "C", "C", "C", "Si", "Si", "Si", "Si", "Si", "Si", "Si", "Si", "C", "C", "C", "C", "C", "C", "C", "C", "Si", "Si", "Si", "Si", "Si", "Si", "Si", "Si", "C", "C", "C", "C", "C", "C", "C", "C", "Si", "Si", "Si", "Si", "Si", "Si", "Si", "Si", "C", "C", "C", "C", "C", "C", "C", "C", "Si", "Si", "Si", "Si", "Si", "Si", "Si", "Si", "C", "C", "C", "C", "C", "C", "C", "C", "Si", "Si", "Si", "Si", "Si", "Si", "Si", "Si", "Fe", "Fe", "Fe", "Fe", "Fe", "Cu", "Ge", "Ge", "Ge", "Ge", "Ge", "Ge", "Fe", "Fe", "Fe", "Cu", "Cu", "Cu", "Cu", "Cu", "Cu", "Fe", "Fe", "Fe", "Ge", "Ge", "Ge", "Ge", "Ge", "Ge", "Fe", "Fe", "Fe", "Fe", "Fe", "Fe", "Ge", "Ge", "Ge", "Ge", "Ge", "Ge", "Fe", "Fe", "Fe"], "cartesian_positions_angstrom": [[-1.606, 5.257, -17.107], [-9.876, 0.068, -17.012], [-9.733, 2.714, -16.947], [-5.588, 0.082, -16.898], [-1.636, 2.538, -16.758], [-5.772, 2.699, -16.618], [-11.977, 3.767, -15.888], [-3.574, 3.915, -15.839], [-7.713, 4.431, -15.819], [-3.563, 1.465, -15.492], [-11.915, 1.388, -15.513], [-7.838, 1.447, -15.453], [-9.892, 4.115, -14.902], [-1.577, 4.467, -14.727], [-5.656, 4.356, -14.608], [-1.491, 2.163, -13.832], [-7.829, 3.046, -13.698], [-3.533, 0.046, -13.665], [-11.871, 5.271, -13.663], [-4.298, 2.706, -13.6], [-11.03, 2.559, -13.603], [-9.012, 0.445, -13.572], [-1.531, 0.554, -12.322], [-9.42, 3.718, -12.316], [-6.103, 3.189, -12.297], [-0.203, 3.514, -12.291], [-2.836, 3.58, -12.287], [-7.416, 1.023, -12.224], [-4.926, 0.967, -12.217], [-10.633, 0.964, -12.146], [-1.532, 0.842, -10.421], [-6.144, 3.55, -10.422], [-9.259, 3.586, -10.419], [-3.05, 3.533, -10.394], [-0.025, 3.534, -10.389], [-4.631, 0.888, -10.35], [-7.678, 0.927, -10.344], [-10.757, 0.902, -10.312], [-7.692, 4.456, -9.807], [-3.07, 1.753, -9.797], [-4.603, 4.428, -9.796], [-0.018, 1.766, -9.767], [-10.791, 4.436, -9.757], [-9.217, 1.808, -9.752], [-1.541, 4.421, -9.736], [-6.147, 1.786, -9.708], [-7.693, 4.44, -7.9], [-3.071, 1.769, -7.89], [-4.613, 4.431, -7.892], [-0.01, 1.771, -7.875], [-10.778, 4.437, -7.872], [-9.228, 1.791, -7.866], [-1.54, 4.436, -7.857], [-6.151, 1.784, -7.84], [-9.23, 0.002, -7.249], [-6.152, -0.007, -7.246], [-3.081, -0.003, -7.242], [-4.605, 2.663, -7.237], [-1.543, 2.658, -7.234], [-10.776, 2.663, -7.235], [-0.005, -0.001, -7.23], [-7.692, 2.674, -7.228], [-9.231, 0.0, -5.353], [-10.773, 2.664, -5.344], [-6.154, 5.326, -5.35], [-7.694, 2.669, -5.34], [-3.08, 5.329, -5.348], [-4.611, 2.664, -5.344], [-0.002, -0.001, -5.341], [-1.541, 2.662, -5.343], [-10.769, 4.441, -4.719], [-0.002, 1.775, -4.716], [-7.692, 4.444, -4.718], [-9.231, 1.777, -4.72], [-4.615, 4.44, -4.719], [-6.153, 1.776, -4.722], [-1.542, 4.44, -4.719], [-3.077, 1.774, -4.717], [-10.768, 4.441, -2.831], [0.0, 1.776, -2.831], [-7.692, 4.441, -2.831], [-9.23, 1.776, -2.831], [-4.615, 4.441, -2.831], [-6.153, 1.776, -2.831], [-1.538, 4.441, -2.831], [-3.077, 1.776, -2.831], [0.0, 3.553, -2.204], [-1.538, 0.888, -2.204], [-9.23, 3.553, -2.204], [-10.768, 0.888, -2.204], [-6.153, 3.553, -2.204], [-7.692, 0.888, -2.204], [-3.077, 3.553, -2.204], [-4.615, 0.888, -2.204], [0.0, 3.553, -0.317], [-1.538, 0.888, -0.317], [-9.23, 3.553, -0.317], [-10.768, 0.888, -0.317], [-6.153, 3.553, -0.317], [-7.692, 0.888, -0.317], [-3.077, 3.553, -0.317], [-4.615, 0.888, -0.317], [-9.23, 0.0, 0.314], [-10.768, 2.664, 0.314], [-6.153, 5.329, 0.314], [-7.692, 2.664, 0.314], [-3.077, 5.329, 0.314], [-4.615, 2.664, 0.314], [0.0, 0.0, 0.314], [-1.538, 2.664, 0.314], [-9.23, 0.0, 2.206], [-10.768, 2.664, 2.206], [-6.153, 5.329, 2.206], [-7.692, 2.664, 2.206], [-3.077, 5.329, 2.206], [-4.615, 2.664, 2.206], [0.0, 0.0, 2.206], [-1.538, 2.664, 2.206], [0.0, 3.553, 2.831], [-1.538, 0.888, 2.831], [-9.23, 3.553, 2.831], [-10.768, 0.888, 2.831], [-6.153, 3.553, 2.831], [-7.692, 0.888, 2.831], [-3.077, 3.553, 2.831], [-4.615, 0.888, 2.831], [0.0, 3.556, 4.718], [-1.54, 0.893, 4.718], [-9.229, 3.553, 4.726], [-10.766, 0.891, 4.718], [-6.154, 3.55, 4.73], [-7.69, 0.886, 4.73], [-3.078, 3.556, 4.725], [-4.618, 0.888, 4.729], [-10.77, 4.446, 5.338], [0.002, 1.777, 5.333], [-7.692, 4.438, 5.353], [-9.228, 1.776, 5.348], [-4.618, 4.44, 5.35], [-6.154, 1.775, 5.357], [-1.536, 4.447, 5.336], [-3.08, 1.778, 5.342], [-12.304, 1.776, 7.22], [-10.771, 4.448, 7.228], [-1.534, 4.452, 7.227], [-3.077, 1.777, 7.24], [-9.229, 1.774, 7.248], [-4.621, 4.439, 7.251], [-7.691, 4.436, 7.255], [-6.154, 1.778, 7.27], [-1.526, 2.675, 7.83], [-10.776, 2.676, 7.84], [-3.076, 5.322, 7.857], [-9.236, 5.319, 7.869], [-4.609, 2.666, 7.877], [-12.303, 5.335, 7.869], [-7.699, 2.664, 7.886], [-6.158, 5.328, 7.889], [-1.506, 2.676, 9.719], [-3.067, 5.306, 9.724], [-10.792, 2.68, 9.733], [-9.25, 5.31, 9.74], [-0.007, 5.315, 9.755], [-4.629, 2.658, 9.786], [-7.691, 2.659, 9.786], [-6.166, 5.332, 9.814], [-3.007, 1.764, 10.289], [-9.298, 1.758, 10.313], [-12.301, 1.792, 10.333], [-4.644, 4.443, 10.399], [-1.533, 4.423, 10.405], [-7.689, 4.449, 10.424], [-6.156, 1.775, 10.433], [-10.775, 4.413, 10.436], [-3.221, 0.034, 11.828], [-9.19, 5.301, 11.866], [-12.208, 0.225, 11.9], [-8.025, 2.633, 11.929], [-4.139, 2.68, 11.946], [-1.618, 3.774, 12.724], [-10.172, 1.76, 12.918], [-1.82, 1.419, 12.972], [-6.062, 1.786, 13.002], [-8.139, 4.215, 13.7], [-3.992, 4.207, 13.742], [-11.856, 4.287, 13.794], [-3.993, 1.345, 14.068], [-8.075, 1.312, 14.086], [-12.168, 1.971, 14.081], [-6.023, 0.02, 14.945], [-2.016, 2.88, 15.157], [-10.173, 0.226, 15.102], [-10.015, 2.852, 15.235], [-1.833, 0.188, 15.176], [-6.028, 2.745, 15.299], [-8.05, 4.239, 16.029], [-12.142, 4.118, 16.093], [-3.99, 4.221, 16.049], [-8.078, 1.463, 16.345], [-12.169, 1.52, 16.316], [-3.965, 1.466, 16.323], [-6.041, 4.222, 17.46], [-10.101, 4.234, 17.477], [-1.91, 4.18, 17.465], [-7.875, 0.186, 18.307], [-11.986, 0.187, 18.234], [-3.747, 0.176, 18.267], [-8.294, 2.846, 18.2], [-12.38, 2.84, 18.285], [-4.192, 2.847, 18.177], [-6.051, 1.579, 19.023], [-10.153, 1.552, 19.049], [-1.915, 1.522, 19.012], [-8.12, 4.119, 20.159], [-12.143, 4.174, 20.19], [-4.007, 4.131, 20.128], [-8.12, 1.563, 20.44], [-12.156, 1.476, 20.472], [-4.011, 1.548, 20.412]]}, "structure_relaxed_in_r2scan": {"lattice_angstrom": [[0.0, 5.329, 0.0], [-12.307, 0.0, 0.0], [-4.378, 0.093, 38.846]], "species": ["Cu", "Cu", "Cu", "Cu", "Cu", "Cu", "Fe", "Fe", "Fe", "Ge", "Ge", "Ge", "Ge", "Ge", "Ge", "Fe", "Fe", "Fe", "Fe", "Fe", "Fe", "Fe", "Si", "Si", "Si", "Si", "Si", "Si", "Si", "Si", "C", "C", "C", "C", "C", "C", "C", "C", "Si", "Si", "Si", "Si", "Si", "Si", "Si", "Si", "C", "C", "C", "C", "C", "C", "C", "C", "Si", "Si", "Si", "Si", "Si", "Si", "Si", "Si", "C", "C", "C", "C", "C", "C", "C", "C", "Si", "Si", "Si", "Si", "Si", "Si", "Si", "Si", "C", "C", "C", "C", "C", "C", "C", "C", "Si", "Si", "Si", "Si", "Si", "Si", "Si", "Si", "C", "C", "C", "C", "C", "C", "C", "C", "Si", "Si", "Si", "Si", "Si", "Si", "Si", "Si", "C", "C", "C", "C", "C", "C", "C", "C", "Si", "Si", "Si", "Si", "Si", "Si", "Si", "Si", "C", "C", "C", "C", "C", "C", "C", "C", "Si", "Si", "Si", "Si", "Si", "Si", "Si", "Si", "C", "C", "C", "C", "C", "C", "C", "C", "Si", "Si", "Si", "Si", "Si", "Si", "Si", "Si", "C", "C", "C", "C", "C", "C", "C", "C", "Si", "Si", "Si", "Si", "Si", "Si", "Si", "Si", "Fe", "Fe", "Fe", "Fe", "Fe", "Cu", "Ge", "Ge", "Ge", "Ge", "Ge", "Ge", "Fe", "Fe", "Fe", "Cu", "Cu", "Cu", "Cu", "Cu", "Cu", "Fe", "Fe", "Fe", "Ge", "Ge", "Ge", "Ge", "Ge", "Ge", "Fe", "Fe", "Fe", "Fe", "Fe", "Fe", "Ge", "Ge", "Ge", "Ge", "Ge", "Ge", "Fe", "Fe", "Fe"], "cartesian_positions_angstrom": [[-1.663, 5.24, -17.34], [-9.913, 0.093, -17.141], [-9.768, 2.764, -17.191], [-5.701, 0.063, -17.076], [-1.712, 2.519, -16.811], [-5.787, 2.721, -16.897], [-11.96, 3.744, -15.956], [-3.738, 3.984, -15.833], [-7.782, 4.44, -15.853], [-3.702, 1.38, -15.747], [-11.959, 1.312, -15.674], [-7.739, 1.58, -15.689], [-9.901, 4.032, -14.952], [-1.622, 4.55, -14.922], [-5.783, 4.33, -14.55], [-1.556, 2.177, -13.839], [-7.974, 2.942, -13.747], [-3.565, 0.031, -13.719], [-11.924, 5.242, -13.735], [-4.106, 2.648, -13.729], [-11.006, 2.451, -13.627], [-8.985, 0.531, -13.724], [-1.508, 0.478, -12.31], [-9.492, 3.745, -12.302], [-6.109, 3.143, -12.308], [-0.149, 3.546, -12.229], [-2.748, 3.656, -12.222], [-7.416, 1.077, -12.225], [-4.983, 0.962, -12.231], [-10.658, 0.854, -12.149], [-1.539, 0.851, -10.413], [-6.136, 3.554, -10.426], [-9.26, 3.573, -10.407], [-3.054, 3.549, -10.365], [-0.021, 3.52, -10.337], [-4.635, 0.903, -10.365], [-7.684, 0.939, -10.357], [-10.757, 0.856, -10.314], [-7.694, 4.464, -9.831], [-3.072, 1.766, -9.793], [-4.606, 4.449, -9.792], [-0.009, 1.744, -9.763], [-10.788, 4.407, -9.718], [-9.232, 1.793, -9.755], [-1.533, 4.429, -9.711], [-6.149, 1.794, -9.706], [-7.682, 4.434, -7.921], [-3.07, 1.795, -7.878], [-4.606, 4.452, -7.884], [-0.009, 1.756, -7.871], [-10.781, 4.418, -7.84], [-9.219, 1.765, -7.862], [-1.546, 4.441, -7.84], [-6.162, 1.789, -7.834], [-9.223, -0.024, -7.253], [-6.157, -0.006, -7.253], [-3.077, 0.021, -7.239], [-4.616, 2.68, -7.246], [-1.528, 2.662, -7.226], [-10.769, 2.638, -7.236], [-0.004, -0.009, -7.219], [-7.702, 2.679, -7.226], [-9.23, -0.007, -5.353], [-10.766, 2.659, -5.342], [-6.152, 5.326, -5.352], [-7.694, 2.662, -5.329], [-3.084, 5.34, -5.342], [-4.617, 2.672, -5.349], [0.001, -0.005, -5.33], [-1.542, 2.661, -5.329], [-10.767, 4.436, -4.72], [0.001, 1.773, -4.718], [-7.69, 4.442, -4.724], [-9.232, 1.765, -4.72], [-4.615, 4.446, -4.721], [-6.15, 1.772, -4.724], [-1.546, 4.444, -4.721], [-3.086, 1.783, -4.717], [-10.768, 4.441, -2.831], [0.0, 1.776, -2.831], [-7.692, 4.441, -2.831], [-9.23, 1.776, -2.831], [-4.615, 4.441, -2.831], [-6.153, 1.776, -2.831], [-1.538, 4.441, -2.831], [-3.077, 1.776, -2.831], [0.0, 3.553, -2.204], [-1.538, 0.888, -2.204], [-9.23, 3.553, -2.204], [-10.768, 0.888, -2.204], [-6.153, 3.553, -2.204], [-7.692, 0.888, -2.204], [-3.077, 3.553, -2.204], [-4.615, 0.888, -2.204], [0.0, 3.553, -0.317], [-1.538, 0.888, -0.317], [-9.23, 3.553, -0.317], [-10.768, 0.888, -0.317], [-6.153, 3.553, -0.317], [-7.692, 0.888, -0.317], [-3.077, 3.553, -0.317], [-4.615, 0.888, -0.317], [-9.23, 0.0, 0.314], [-10.768, 2.664, 0.314], [-6.153, 5.329, 0.314], [-7.692, 2.664, 0.314], [-3.077, 5.329, 0.314], [-4.615, 2.664, 0.314], [0.0, 0.0, 0.314], [-1.538, 2.664, 0.314], [-9.23, 0.0, 2.206], [-10.768, 2.664, 2.206], [-6.153, 5.329, 2.206], [-7.692, 2.664, 2.206], [-3.077, 5.329, 2.206], [-4.615, 2.664, 2.206], [0.0, 0.0, 2.206], [-1.538, 2.664, 2.206], [0.0, 3.553, 2.831], [-1.538, 0.888, 2.831], [-9.23, 3.553, 2.831], [-10.768, 0.888, 2.831], [-6.153, 3.553, 2.831], [-7.692, 0.888, 2.831], [-3.077, 3.553, 2.831], [-4.615, 0.888, 2.831], [0.001, 3.553, 4.716], [-1.536, 0.893, 4.718], [-9.232, 3.559, 4.715], [-10.768, 0.888, 4.717], [-6.154, 3.549, 4.72], [-7.69, 0.892, 4.717], [-3.078, 3.557, 4.722], [-4.621, 0.877, 4.721], [-10.772, 4.442, 5.332], [0.003, 1.778, 5.333], [-7.691, 4.442, 5.324], [-9.229, 1.782, 5.321], [-4.618, 4.434, 5.346], [-6.152, 1.774, 5.336], [-1.535, 4.444, 5.329], [-3.082, 1.775, 5.323], [-12.302, 1.781, 7.219], [-10.776, 4.448, 7.218], [-1.533, 4.437, 7.222], [-3.078, 1.773, 7.214], [-9.231, 1.771, 7.206], [-4.613, 4.447, 7.242], [-7.698, 4.435, 7.212], [-6.158, 1.783, 7.23], [-1.536, 2.662, 7.864], [-10.764, 2.673, 7.851], [-3.064, 5.328, 7.867], [-9.234, 5.325, 7.841], [-4.612, 2.664, 7.857], [-12.308, 5.334, 7.872], [-7.704, 2.662, 7.856], [-6.168, 5.33, 7.861], [-1.529, 2.667, 9.762], [-3.066, 5.318, 9.756], [-10.771, 2.677, 9.744], [-9.236, 5.321, 9.711], [-0.009, 5.307, 9.754], [-4.628, 2.658, 9.753], [-7.685, 2.657, 9.749], [-6.165, 5.333, 9.771], [-3.052, 1.769, 10.346], [-9.262, 1.757, 10.343], [-12.295, 1.781, 10.333], [-4.636, 4.445, 10.361], [-1.533, 4.418, 10.455], [-7.699, 4.436, 10.386], [-6.157, 1.768, 10.4], [-10.751, 4.433, 10.411], [-3.384, 0.066, 12.045], [-9.09, 5.222, 12.09], [-12.1, 0.245, 11.951], [-7.95, 2.654, 12.025], [-4.28, 2.769, 12.056], [-1.598, 3.889, 12.839], [-10.355, 1.745, 12.93], [-1.696, 1.435, 12.988], [-6.069, 1.451, 12.965], [-8.082, 4.036, 13.984], [-3.98, 4.085, 14.021], [-11.804, 4.409, 13.971], [-3.936, 1.347, 14.06], [-8.199, 1.256, 14.025], [-12.208, 2.055, 14.343], [-6.048, 0.032, 15.104], [-2.059, 2.896, 15.301], [-10.132, 0.2, 15.405], [-10.003, 2.831, 15.349], [-1.89, 0.202, 15.354], [-6.031, 2.72, 15.352], [-8.032, 4.187, 16.413], [-12.17, 4.02, 16.383], [-4.032, 4.217, 16.429], [-8.042, 1.484, 16.454], [-12.21, 1.411, 16.543], [-4.003, 1.506, 16.464], [-6.035, 4.167, 17.769], [-10.12, 4.125, 17.754], [-1.925, 4.134, 17.715], [-8.101, 0.138, 18.54], [-12.206, 0.114, 18.582], [-4.013, 0.197, 18.552], [-8.062, 2.789, 18.556], [-12.152, 2.794, 18.588], [-3.954, 2.815, 18.55], [-6.03, 1.546, 19.377], [-10.119, 1.455, 19.342], [-1.925, 1.462, 19.353], [-8.139, 4.129, 20.622], [-12.113, 4.1, 20.657], [-3.958, 4.186, 20.579], [-8.106, 1.511, 20.698], [-12.163, 1.366, 20.758], [-3.976, 1.601, 20.732]]}}], "notes_on_the_results": {"notes": ["the relaxation of cell 1 stopped before it had settled, so those values aren't a fully relaxed interface's", "the search could add or remove atoms at the chemical potentials given, as if from a reservoir, and the interface energy includes what that gained; had the two crystals been their only source, with pure elements left over, the same cells would give 2.28 J/m², or less if those elements reacted in turn", "the learned potential has this contact's own cell up to 5% from r²SCAN's, so its choice of cells, and the strain energy that the interface energy rests on, are less sure"]}, "run_times": ["structure search with the learned potential PET-MAD, 2 runs (196 to 219 atoms): 954 to 1,345 s each on 16 vCPUs (AMD EPYC).", "r²SCAN relaxation in our DFT code, with no result: 5,314 s on 16 vCPUs (Intel Xeon).", "r²SCAN relaxation in our DFT code (219 atoms): 4,656 s on 16 vCPUs (Intel Xeon).", "r²SCAN single point in our DFT code (219 atoms): 935 s on 16 vCPUs (Intel Xeon)."]}